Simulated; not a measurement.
{"formula": "Ca3LuTi4O12", "space_group": "Pm", "property": "Bader charges", "method": {"name": "r²SCAN+U (U = 1.4 eV on Ti), with Bader's analysis of the density", "program": "our DFT code", "known_error": "In our tests on over 100 crystals, our DFT code's and VASP's mean charges of an element differed by 0.01 e in the median, and by about 0.3 e at most, in perchlorates, where our DFT code's match a calculation with all the electrons."}, "notes": ["A Bader charge is not an oxidation state: in a salt it's usually smaller, and in an alloy it also counts how the atoms share the space.", "Our own script averages the atoms' charges, and gives any maximum of the density on a bond between two like atoms of a non-metal or metalloid to those atoms.", "Electrons between the atoms, as in an electride, count as an atom's unless the density has a maximum there.", "The remaining notes are on the crystal's structure and ground state.", "r²SCAN+U can choose the wrong magnetic order, or give one to a crystal that really has none."], "caution": "The crystal's structure or ground state is in some doubt; see the notes after the results.", "values": {"mean_charges_e": {"Ca": 1.59, "Lu": 2.21, "Ti": 2.3, "O": -1.35}, "mean_basin_volumes_Å3": {"Ca": 11.2, "Lu": 11.7, "Ti": 6.9, "O": 12.5}}, "structure": {"cell": {"a": 5.33, "b": 7.625, "c": 5.49, "beta": 90.19}, "sites": [["Ca", "1a", 0, 0, 0], ["Ca", "1a", 0.4786, 0, 0.4939], ["Ca", "1b", 0.5024, 0.5, 0.5969], ["Lu", "1b", 0.9762, 0.5, 0.111], ["Ti", "2c", 0.4876, 0.2492, 0.0446], ["Ti", "2c", 0.9939, 0.2491, 0.5496], ["O", "1a", 0.5707, 0, 0.0675], ["O", "1a", 0.9057, 0, 0.5718], ["O", "1b", 0.0772, 0.5, 0.5119], ["O", "1b", 0.3822, 0.5, 0.0208], ["O", "2c", 0.1929, 0.2107, 0.2499], ["O", "2c", 0.2923, 0.2069, 0.7481], ["O", "2c", 0.7024, 0.3017, 0.3321], ["O", "2c", 0.7967, 0.3051, 0.8488]], "relaxed_in": "r²SCAN+U (U = 1.4 eV on Ti)", "starting_structure": "a guess, made by putting other elements into another crystal's structure, and relaxing or resizing it with learned potentials"}, "ground_state": {"method": "r²SCAN+U", "program": "our DFT code", "energy_above_hull_meV_per_atom": 2, "magnetic_order": "ferromagnetic"}, "notes_on_the_results": {"notes": ["The remaining notes are on the crystal's structure and ground state.", "The ground state's Fermi level lies about 0.6 eV above a gap of about 2.9 eV, with 1 electron between them for every 20 atoms.", "The crystal comes out as a metal with its U, which suits insulators: a U favours moments, and an order of charges or orbitals that would open a gap can be missed."]}, "run_times": {"this_property": ["Our DFT code, r²SCAN+U single point with Bader charges (20 atoms, 512 k-points, spin-polarised): 2.2 min on 16 vCPUs (AMD EPYC)."]}}